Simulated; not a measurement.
{"formula": "Mn2FeCo", "space_group": "F-43m", "property": "magnetic moments under pressure", "method": {"name": "r²SCAN, from cells of slightly less and more volume with the shape and atoms relaxed, at 0 K", "program": "dft", "known_error": "In our tests of r²SCAN on three strongly magnetic metals, the net moment's fall with pressure was within 12% of the measured one in two of them, but three times too small in YFe₂, and in 29 crystals whose d ln m/d ln V was 1 or more, another meta-GGA found no magnetic order in half, and typically differed by a factor of two in the rest."}, "notes": ["r²SCAN can give V, Cr or Mn moments that are too large, or that the real metal lacks, and may then make it far too soft. In one test, on ten metals in which a third or more of the atoms were of those elements and had at least 1 μB, three bulk moduli were 24 to 43% below the measured ones, and the rest within 18%.", "The remaining notes are on the crystal's structure and ground state.", "r²SCAN puts the magnetic metals Cr, Fe and Co too low in energy beside many of their compounds, so one that has been made can seem unstable, most of all where that element is among its competing phases.", "r²SCAN can give a metal moments that are too large, or that the real one lacks, and can choose the wrong order.", "r²SCAN's large moments on Mn made several metals' volumes over 5% too large in our tests."], "caution": "The crystal's structure or ground state is in some doubt; see the notes after the results.", "structure": {"cell": {"a": 5.866}, "sites": [["Mn", "4a", 0, 0, 0], ["Mn", "4c", 0.25, 0.25, 0.25], ["Fe", "4b", 0.5, 0.5, 0.5], ["Co", "4d", 0.75, 0.75, 0.75]], "relaxed_in": "r²SCAN", "starting_structure": "a calculated one from the Alexandria database"}, "values": {"log_moment_slope_with_log_volume": 0.69, "hydrostatic_bulk_modulus_GPa": 122}, "ground_state": {"method": "r²SCAN", "program": "dft", "energy_above_hull_meV_per_atom": 207, "magnetic_order": "ferrimagnetic", "kind_of_order_is_decided_in_this_method": false}, "notes_on_the_results": {"notes": ["With 2% less and more volume (steps of 0.02 in ln V), and the shape and atoms relaxed, in the same magnetic order, the pressure changes by +2.54 and −2.33 GPa, which is a bulk modulus of 122 GPa.", "The integral of the spin density's size, which is 3.08 μB per atom, changes by −1.41% when squeezed and by +1.36% when stretched, so d ln m/d ln V is 0.69. The net moment changes by −0.026 and +0.026 μB per formula unit.", "The remaining notes are on the crystal's structure and ground state.", "The crystal's relaxation moved far from the starting structure.", "The crystal's relaxation began in space group I-4m2 with 4 atoms in the primitive cell, and ended within 0.03 Å of the higher symmetry of space group F-43m.", "The magnetic order is undecided, since the lowest states are too close to rank with confidence."]}, "run_times": {"this_property": ["r²SCAN relaxation in a fixed cell, 3 runs (4 atoms, 16×16×16 k-mesh, spin-polarised, 1 step): 9 s each on 16 vCPUs (AMD EPYC), summing to 27 s."]}}